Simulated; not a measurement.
{"formula": "Sr2CaSe3", "space_group": "Immm", "property": "electronic permittivity and Born charges", "method": {"name": "HSE06 perturbation theory, with the ions held, on the structure from r²SCAN+rVV10", "program": "dft", "known_error": "In our tests of HSE06 on 19 crystals without moments, the electronic permittivity was typically 2% from the measured one, and at worst 35% too low."}, "notes": ["The indices and the reflectance, at normal incidence, hold well below the gap and above the vibrations, and the polarisability is by Clausius and Mossotti's relation. A single permittivity is a mean over directions, and the single index and the reflectance follow from the mean electronic permittivity. The principal indices are listed lowest first, and the birefringence is their spread.", "Tensors have x along a and y in the plane of a and b, and a Born tensor is that of the atom at its site's listed position, with a row for each direction of the field. An element's sites are numbered in the structure's order.", "The structure's stability wasn't tested in HSE06.", "The remaining notes are on the crystal's structure and ground state.", "The gap in r²SCAN+rVV10 is typically 20 to 30% too narrow, by our tests."], "caution": "Some of these results are doubtful; see the notes after them.", "values": {"electronic_permittivity": 4.78, "refractive_index": 2.19, "principal_refractive_indices": [2.185, 2.186, 2.187], "birefringence": 0.001, "reflectance_below_the_gap": 0.139, "electronic_polarisability_Å3_per_formula_unit": 23.1, "electronic_permittivity_tensor": [[4.78, 0, 0], [0, 4.78, 0], [0, 0, 4.78]], "born_charges_e": [{"site": "Sr", "mean": 2.35, "tensor": [[2.31, 0, 0], [0, 2.34, 0], [0, 0, 2.39]]}, {"site": "Ca", "mean": 2.33, "tensor": [[2.4, 0, 0], [0, 2.33, 0], [0, 0, 2.26]]}, {"site": "Se1", "mean": -2.34, "tensor": [[-2.3, 0, 0], [0, -2.38, 0], [0, 0, -2.34]]}, {"site": "Se2", "mean": -2.34, "tensor": [[-2.37, 0, 0], [0, -2.31, 0], [0, 0, -2.35]]}]}, "structure": {"cell": {"a": 4.332, "b": 6.15, "c": 13.011}, "sites": [["Sr", "4i", 0, 0, 0.3326], ["Ca", "2a", 0, 0, 0], ["Se", "2d", 0.5, 0, 0.5], ["Se", "4j", 0.5, 0, 0.1593]], "relaxed_in": "r²SCAN+rVV10", "starting_structure": "a calculated one from the Alexandria database"}, "ground_state": {"method": "r²SCAN+rVV10", "program": "dft", "energy_above_hull_meV_per_atom": 14, "magnetic_order": "none"}, "notes_on_the_results": {"notes": ["Those differ slightly, which adds to the error of any difference between the runs, and can by itself fail a check.", "The field's first k-mesh was too coarse, so HSE06's response is from a finer one."]}, "run_times": {"this_property": ["HSE06 single point (6 atoms, 16 k-points): 5 s on 16 vCPUs (Intel Xeon).", "HSE06 DFPT permittivity and Born charges with their ground state (6 atoms, 16 k-points): 5.0 min on 16 vCPUs (Intel Xeon).", "r²SCAN DFPT permittivity and Born charges with their ground state (6 atoms, 16 k-points): 48 s on 4 vCPUs (Intel Xeon).", "r²SCAN DFPT permittivity and Born charges with their ground state (6 atoms, 48 k-points, further k-points of its own for the field's response): 42 s on 4 vCPUs (AMD EPYC).", "HSE06 DFPT permittivity and Born charges with their ground state (6 atoms, 72 k-points, further k-points of its own for the field's response): 55 s on 32 vCPUs (Intel Xeon).", "Together these used 1.9 vCPU-hours."]}}